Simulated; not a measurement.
{"formula": "CaBi2O3(TeO3)", "space_group": "R3", "property": "band gap under pressure", "method": {"name": "r²SCAN, from cells of slightly less and more volume with the shape and atoms relaxed, at 0 K", "program": "dft", "known_error": "In our tests of r²SCAN on nine mostly stiff crystals without moments, the gap's dE/d ln V was on average 1.0 eV from the measured one and its dE/dP 7 meV per GPa, though a soft crystal's error per GPa can be many times that."}, "notes": ["The slopes leave out spin–orbit coupling, which can change them.", "The remaining notes are on the crystal's structure and ground state.", "With spin–orbit coupling a gap in r²SCAN is usually too narrow, so it needn't be nearer the real one than the gap without."], "caution": "Some of these results are doubtful; see the notes after them.", "structure": {"cell": {"a": 6.134, "c": 14.572}, "sites": [["Ca", "3a", 0, 0, 0], ["Bi", "3a", 0, 0, 0.2179], ["Bi", "3a", 0, 0, 0.7398], ["Te", "3a", 0, 0, 0.5196], ["O", "9b", 0.0459, 0.7728, 0.6001], ["O", "9b", 0.0776, 0.3887, 0.7865]], "relaxed_in": "r²SCAN", "starting_structure": "a calculated one from the Alexandria database"}, "values": {"gap_slope_with_pressure_meV_per_GPa": null, "gap_slope_with_log_volume_eV": null, "least_direct_gap_slope_with_log_volume_eV": 3.03, "hydrostatic_bulk_modulus_GPa": 30.4}, "ground_state": {"method": "r²SCAN", "program": "dft", "energy_above_hull_meV_per_atom": 110, "band_gap_eV": 2.68, "band_gap_with_spin_orbit_eV": 2.07, "magnetic_order": "none"}, "notes_on_the_results": {"notes": ["With 2% less and more volume (steps of 0.02 in ln V), and the shape and atoms relaxed, the pressure changes by +0.69 and −0.53 GPa, which is a bulk modulus of 30.4 GPa. Each 1% of volume changes a by 0.05% and c by 0.90%.", "The r²SCAN gap changes by −72 meV when squeezed and by +83 meV when stretched. Those make no single slope. The squeezed side alone gives a dE/d ln V of 3.58 eV and the stretched side 4.15, and neither counts as a result.", "The least direct gap changes by −65 meV when squeezed and by +56 meV when stretched, so its dE/d ln V is 3.03 eV and its dE/dP is −99.7 meV per GPa.", "The remaining notes are on the crystal's structure and ground state.", "Without spin–orbit coupling, a wide gap in r²SCAN of an oxide of Bi is typically within about 10% of the measured edge of absorption."]}, "run_times": {"this_property": ["r²SCAN relaxation in a fixed cell, 5 runs (10 atoms, 6×6×6 k-mesh): from 10 s (4 steps) to 34 s (7 steps) on 16 vCPUs, summing to 88 s.", "r²SCAN single point with band energies, 3 runs (10 atoms, 4×4×4 k-mesh, bands at 46 k-points): 11 to 13 s each on 4 vCPUs (AMD EPYC), summing to 36 s.", "Together these used 26 vCPU-minutes."]}}